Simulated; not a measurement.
{"formula": "Y2NICl2", "space_group": "C2/m", "property": "Bader charges", "method": {"name": "r²SCAN+rVV10, with Bader's analysis of the density", "program": "our DFT code", "known_error": "In our tests on over 100 crystals, our DFT code's and VASP's mean charges of an element differed by 0.01 e in the median, and by about 0.3 e at most, in perchlorates, where our DFT code's match a calculation with all the electrons."}, "notes": ["Sites are numbered by element in the order of the structure's list, and are given only where an element's atoms differ by 0.05 e or more.", "A Bader charge is not an oxidation state: in a salt it's usually smaller, and in an alloy it also counts how the atoms share the space.", "Our own script averages the atoms' charges, and gives any maximum of the density on a bond between two like atoms of a non-metal or metalloid to those atoms.", "The values leave out spin–orbit coupling.", "The remaining notes are on the crystal's structure and ground state.", "The gap of a halide in r²SCAN+rVV10 is typically 25 to 35% too narrow, by our tests."], "caution": "The crystal's structure or ground state is in some doubt; see the notes after the results.", "values": {"mean_charges_e": {"Y": 2.04, "N": -1.86, "I": -0.68, "Cl": -0.77}, "charges_of_unlike_sites_e": {"Y1": 1.99, "Y2": 2.09}, "mean_basin_volumes_Å3": {"Y": 14.5, "N": 18.1, "I": 44.1, "Cl": 29.8}}, "structure": {"cell": {"a": 19.086, "b": 3.854, "c": 12.171, "beta": 133.01}, "sites": [["Y", "4i", 0.0798, 0, 0.1875], ["Y", "4i", 0.3576, 0, 0.0039], ["N", "4i", 0.0805, 0, 0.0061], ["I", "4i", 0.2472, 0, 0.6525], ["Cl", "4i", 0.1648, 0, 0.8469], ["Cl", "4i", 0.4632, 0, 0.7079]], "relaxed_in": "r²SCAN+rVV10", "starting_structure": "a calculated one, made by putting other elements into a structure from the Materials Project or the Crystallography Open Database and relaxing it with the learned potential PET-OMat"}, "ground_state": {"method": "r²SCAN+rVV10", "program": "our DFT code", "energy_above_hull_meV_per_atom": 41, "magnetic_order": "none"}, "notes_on_the_results": {"notes": ["The basins leave out 8% of the cell, where the density is under 0.001 electrons per bohr³.", "The remaining notes are on the crystal's structure and ground state.", "The crystal's relaxation moved far from the starting structure."]}, "run_times": {"this_property": ["Our DFT code, r²SCAN+rVV10 single point with Bader charges (12 atoms, 120 k-points): 10 s on 16 vCPUs (Intel Xeon)."]}}